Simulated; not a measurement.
{"series": "The Ti vacancy on Al3Ti (D022)", "what_changes": "the face", "about": "These values are gathered from the members' own records, and the series may have further members that aren't given here. A pair of members is compared in the methods that have both. The methods disagree on it if two put it in opposite orders, each by more than any stated margin, and it's otherwise too close to tell if one is within that margin. Signs are counted likewise. A percentage is null where the mean size is within the margin. Agreement between methods doesn't show that they're right.", "quantities": [{"quantity": "its migration barrier in the easiest direction, in eV", "methods_and_checks": ["Plane-wave DFT, on the structures of each member's meta-GGA, which began from a learned potential's search. PBEsol and RPBE are single points. A migration barrier is the highest saddle of the lowest route found on which the defect advances without end, over the lowest form that has the same atoms, which needn't lie on that route. The faces are bare and relaxed, and are ideal cuts unless a note says otherwise. A plane's energy here is the mean of an ideal cut's two sides, so a single face of another plane can be lower. This method missed its lab check. The main method differed from 11 measured barriers of a metal's own adatom, on faces of Al, Cu, Ir, Rh and W, by 22% on average (9 too high), and gave no value for 1 more. Our limit for passing is 20%. Vacancies, formation energies and compounds' faces are unchecked."], "members": [{"member": "(110)"}, {"member": "(112)"}]}]}